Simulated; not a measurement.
{"formula": "KCu3O2(AsO4)2", "space_group": "C2/m", "property": "band gap and magnetic moments under pressure", "method": {"name": "r²SCAN, from cells of slightly less and more volume with the shape and atoms relaxed, at 0 K", "program": "dft", "known_error": "In our tests of r²SCAN on nine mostly stiff crystals without moments, the gap's dE/d ln V was on average 1.0 eV from the measured one and its dE/dP 7 meV per GPa, though a soft crystal's error per GPa can be many times that, and those tests say nothing of a magnet's slopes."}, "notes": ["The remaining notes are on the crystal's structure and ground state.", "r²SCAN can choose the wrong magnetic order, or give one to a crystal that really has none."], "caution": "The crystal's structure or ground state is in some doubt; see the notes after the results.", "structure": {"cell": {"a": 9.906, "b": 5.949, "c": 7.931, "beta": 115.65}, "sites": [["K", "2a", 0, 0, 0], ["Cu", "2c", 0, 0, 0.5], ["Cu", "4f", 0.25, 0.25, 0.5], ["As", "4i", 0.4429, 0, 0.238], ["O", "4i", 0.2073, 0, 0.5988], ["O", "4i", 0.2939, 0, 0.282], ["O", "4i", 0.3894, 0, 0.0045], ["O", "8j", 0.0467, 0.2596, 0.3349]], "relaxed_in": "r²SCAN", "starting_structure": "a calculated one from the Materials Project"}, "values": {"gap_slope_with_pressure_meV_per_GPa": -37.1, "gap_slope_with_log_volume_eV": 1.75, "least_direct_gap_slope_with_log_volume_eV": 1.49, "log_moment_slope_with_log_volume": 0.03, "hydrostatic_bulk_modulus_GPa": 47.1}, "ground_state": {"method": "r²SCAN", "program": "dft", "energy_above_hull_meV_per_atom": 104, "band_gap_eV": 0.23, "magnetic_order": "ferromagnetic", "kind_of_order_is_decided_in_this_method": false}, "notes_on_the_results": {"notes": ["With 1% less and more volume (steps of 0.01 in ln V), and the shape and atoms relaxed, in the same magnetic order, the pressure changes by +0.49 and −0.45 GPa, which is a bulk modulus of 47.1 GPa. Each 1% of volume changes a by 0.18%, b by 0.22% and c by 0.57%, and the angles too.", "The r²SCAN gap changes by −18 meV when squeezed and by +17 meV when stretched, so dE/d ln V is 1.75 eV and dE/dP is −37.1 meV per GPa.", "The least direct gap changes by −15 meV when squeezed and by +15 meV when stretched, so its dE/d ln V is 1.49 eV and its dE/dP is −31.6 meV per GPa.", "The integral of the spin density's size, which is 0.14 μB per atom, changes by −0.03% when squeezed and by +0.04% when stretched, so d ln m/d ln V is 0.03. The net moment doesn't change.", "The remaining notes are on the crystal's structure and ground state.", "Started from a learned potential's guess instead, DFT relaxes the crystal into another form, with space group C2/m and 13.32 Å³ per atom, which is 8 meV per atom lower.", "Another structure of this formula, one from the Materials Project in space group C2/m too but with its atoms arranged differently, lies 8 meV per atom below the crystal.", "Without a U, the gap in r²SCAN of a compound with moments on an open d shell can be several times too narrow."]}, "run_times": {"this_property": ["r²SCAN relaxation in a fixed cell, 9 runs (16 atoms, 196 k-points, spin-polarised): from 17 s (1 step) to 45 s (7 steps) on 16 vCPUs (AMD EPYC), summing to 4.5 min.", "r²SCAN single point with band energies, 3 runs (16 atoms, 196 k-points, spin-polarised): from 31 s (bands at 173 k-points) to 34 s (bands at 195 k-points) on 16 vCPUs (AMD EPYC), summing to 99 s.", "Together these used 98 vCPU-minutes."]}}